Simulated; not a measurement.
{"formula": "IrSb3", "space_group": "Im-3", "property": "relaxed structure and ground state", "method": {"name": "PBE", "program": "VASP 6.6.1", "in_general": "The crystal is relaxed with density functional theory in VASP, a plane-wave PAW code, using PBE, a GGA functional, with spin. DFT starts from a learned potential's guess (PET-MAD or PET-OMat) where that lies near the starting structure, and from the starting structure too where the guess goes far. A few collinear magnetic orders are tried wherever a moment survives, and the relaxation keeps the starting symmetry unless such an order lowers it. All this is at 0 K, for perfectly ordered crystals, without zero-point energy, spin–orbit coupling, a Hubbard U or long-range dispersion forces. VASP gives the energies, forces and stresses, and our own optimiser moves the atoms and the cell, with the stress corrected for the finite cutoff."}, "values": {"volume_Å3_per_atom": 25.92, "density_g_per_cm3": 8.93, "formation_energy_eV_per_atom": -0.321, "band_gap_eV": 0.0, "magnetic_order": "none"}, "structure": {"cell": {"a": 9.396}, "sites": [["Ir", "8c", 0.25, 0.25, 0.25], ["Sb", "24g", 0, 0.1538, 0.34]], "relaxed_in": "PBE", "starting_structure": "a measured one from the Crystallography Open Database", "before_relaxation": {"space_group": "Im-3", "cell": {"a": 9.249}, "sites": [["Ir", "8c", 0.25, 0.25, 0.25], ["Sb", "24g", 0, 0.157, 0.343]]}}, "measured": ["Measured at an unlisted temperature: a = 9.249 Å (Kjekshus and Pedersen, Acta Crystallographica 14, 1065, 1961; COD 2310426). The relaxed volume is 4.8% larger. In the measured cell, the relaxed fractional coordinates put every atom within 0.05 Å of its measured place."], "notes_on_the_results": {"notes": ["Relaxed IrSb₃: space group Im-3, 16 atoms in the primitive cell, 25.92 Å³ per atom, 8.93 g/cm³", "Neighbours: Ir has 6 Sb at 2.65 Å [octahedron, angles 85 to 95°]. Sb has 2 Ir at 2.65 Å and 2 Sb at 2.89 and 3.01 Å.", "Formation energy: −0.321 eV per atom, from fcc Ir (space group Fm-3m) and rhombohedral Sb (space group R-3m).", "Magnetism: no moments survive from a start with parallel spins.", "Band gap (PBE): none, or under 0.05 eV, as the valence and conduction bands touch or nearly do. They are at most 0.04 eV apart, and the search goes no further. The density of states at the Fermi level, averaged over about 0.1 eV, is under 0.02 per eV per atom."]}, "run_times": {"this_calculation": ["VASP, PBE single point, 2 runs (16 atoms): 73 s (5×5×5 k-mesh) and 81 s (3×3×3 k-mesh, spin-polarised, light settings) on 32 vCPUs.", "The learned potential PET-OMat, finite-difference Hessian to precondition DFT's relaxation, 2 runs (16 atoms): 8 to 10 s each on 4 vCPUs (AMD EPYC).", "VASP, PBE relaxation, 2 runs (16 atoms): 67 s (4×4×4 k-mesh, 1 step) and 1.8 min (3×3×3 k-mesh, 3 steps) on 32 vCPUs.", "VASP, PBE single point with band energies (16 atoms, 5×5×5 k-mesh, bands at 85 k-points): 5.8 min on 32 vCPUs (AMD EPYC).", "Together these used 6.1 vCPU-hours."]}}